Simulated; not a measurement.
{"formula": "Sr2GeSe3", "space_group": "C2/c", "property": "band gap", "method": {"name": "HSE06, without phonons or spin–orbit coupling, but for the values that name the coupling", "program": "dft", "known_error": "In our tests on 150 semiconductors to which it gave 1 to 4 eV, HSE06 missed the measured gap by 0.3 eV on average, and was up to about 1 eV too narrow in ionic ones."}, "notes": ["HSE06's band edges were sought on its k-mesh, at points where the ground state's bands lie at or near their edges, and where its own levels pointed to a narrower gap. So a place that symmetry doesn't fix is usually taken from those bands, and is only rough.", "Coordinates of k are in the reciprocal axes of the conventional cell."], "structure": {"cell": {"a": 13.571, "b": 6.158, "c": 8.595, "beta": 108.47}, "sites": [["Sr", "8f", 0.1687, 0.0014, 0.0843], ["Ge", "4e", 0, 0.4674, 0.25], ["Se", "4e", 0, 0.0554, 0.25], ["Se", "8f", 0.1567, 0.499, 0.5785]], "relaxed_in": "r²SCAN+rVV10", "starting_structure": "a calculated one from the Alexandria database"}, "values": {"band_gap_eV": 2.81, "gap_type": "indirect", "valence_top_at": "near k = (0.22, 0, −0.5)", "conduction_bottom_at": "zone-boundary point k = (0.5, 0.5, 0)", "least_direct_gap_eV": 2.92, "least_direct_gap_at": "zone-boundary point k = (0.5, 0.5, 0)", "band_gap_with_spin_orbit_eV": 2.78}, "ground_state": {"method": "r²SCAN+rVV10", "program": "dft", "energy_above_hull_meV_per_atom": 90, "band_gap_eV": 2.42, "magnetic_order": "none"}, "notes_on_the_results": {"notes": ["The gap with spin–orbit coupling is HSE06's, less the 0.03 eV that the coupling takes from the gap in r²SCAN on this structure."]}, "run_times": {"this_property": ["HSE06 single point with band energies (12 atoms, 30 k-points, bands at 5 k-points): 37 s on 16 vCPUs (AMD EPYC).", "r²SCAN single point, 2 runs (12 atoms): 9 s (30 k-points) and 19 s (120 k-points) on 4 vCPUs (AMD EPYC).", "r²SCAN single point with band energies, 2 runs (12 atoms, 30 k-points): 16 s (bands at 75 k-points) and 16 s (bands at 68 k-points) on 16 vCPUs (AMD EPYC).", "r²SCAN+SOC single point with band energies (12 atoms, 30 k-points, with a search for the band edges over many further k-points): 28 s on 16 vCPUs (AMD EPYC).", "Together these used 28 vCPU-minutes.", "Of these, the runs added for a study of the band edges with spin–orbit coupling (methods run: r²SCAN, r²SCAN+SOC) used 18 vCPU-minutes.", "A calculation may also rest on runs that weren't added for it."]}}